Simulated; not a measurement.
{"formula": "Sr6Mg5In", "space_group": "Cmmm", "property": "orbital make-up of the electronic states", "method": {"name": "r²SCAN, with Löwdin's projections of the states", "program": "our DFT code", "known_error": "In our tests on 61 crystals, our DFT code and VASP agreed within 0.05 eV on a centre and 1 point on a share nine times in ten, but another choice of orbitals often changes a share by 10 to 60% of itself, and typically moves a centre by 0.1 eV, or by 0.3 for an early metal's d and 0.7 for a metal's p."}, "notes": ["Our DFT code projects the states on free atoms' orbitals, made orthogonal by Löwdin's method, and our own script averages over energy, so counts and shares are approximate.", "A shell's centre is the mean energy of the middle 80% of its filled states, over all its element's atoms, and its marks are the means around their 10% and 90% points. Its count includes its share of the bonds, so a formally empty shell has one too.", "Energies are from the Fermi level, and states are counted down to −17 eV. A shell may have gaps between its marks, so its centre is a mean and needn't be a level. Weight in a distant band can pull a mark far out, and the centre too.", "Densities of states are of both spins, and are converged to about 5%, except beside narrow peaks and in dips. Those at the Fermi level are averaged over about 0.1 eV, so beside a steep edge they take in its tail.", "The rest of the states lies in shells that aren't named, such as most elements' outer s, or in no orbital, as between the atoms. Most metals' empty p shells aren't projected on, so their neighbours' counts and shares take in part of that weight.", "The empty d shell of Sr is projected on for the shares, and not for the counts.", "The d shell of Sr is wide enough to take in part of the neighbours' states, so its weight at the Fermi level can be too high.", "These states are calculated without spin–orbit coupling, which would split In 5p."], "structure": {"cell": {"a": 5.857, "b": 17.596, "c": 8.417}, "sites": [["Sr", "4k", 0, 0, 0.2579], ["Sr", "8n", 0, 0.337, 0.253], ["Mg", "2b", 0.5, 0, 0], ["Mg", "4i", 0, 0.1676, 0], ["Mg", "4j", 0, 0.1714, 0.5], ["In", "2c", 0.5, 0, 0.5]], "relaxed_in": "r²SCAN", "starting_structure": "a calculated one from the Alexandria database"}, "values": {"filled_shells": {"In 5s": {"electrons_per_atom": 1.7, "centre_eV": -5.01, "lower_mark_eV": -5.6, "upper_mark_eV": -2.7}, "In 5p": {"electrons_per_atom": 3.6, "centre_eV": -0.96, "lower_mark_eV": -2.5, "upper_mark_eV": -0.2}}, "states_at_the_fermi_level_per_eV_per_atom": 0.78, "mean_states_per_eV_per_atom_in_ranges_from_the_fermi_level": {"−1.5 to 0 eV": 0.66, "−0.3 to 0 eV": 0.81, "0 to 0.3 eV": 0.68, "0 to 1.5 eV": 0.62}, "shares_at_the_fermi_level_percent": {"Sr 4d": 57, "In 5p": 12, "the rest": 31}, "states_at_the_fermi_level_per_eV_per_atom_of_its_element": {"Sr 4d": 0.89, "In 5s": 0.027, "In 5p": 1.1}}, "ground_state": {"method": "r²SCAN", "program": "our DFT code", "energy_above_hull_meV_per_atom": 47, "magnetic_order": "none"}, "notes_on_the_results": {"notes": ["Within 1.5 eV of the Fermi level the density of states, per eV and atom and averaged over about 0.1 eV, is highest (0.96) at −0.50 eV. Within 1.5 eV of the Fermi level it is lowest (0.32) at the lower end of that range."]}, "run_times": {"this_property": ["Our DFT code, r²SCAN single point with density of states, 2 runs (12 atoms, 245 k-points, 1,152-point k-mesh for the density of states): 49 to 55 s each on 16 vCPUs (AMD EPYC).", "Of these, the runs added for the analysis of the shells (methods run: r²SCAN) used 13 vCPU-minutes.", "Of these, the runs added for the analysis of the Fermi level (methods run: r²SCAN) used 15 vCPU-minutes.", "A calculation may also rest on runs that weren't added for it."]}}